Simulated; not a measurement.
{"property": "core-level binding energies and their shifts (XPS)", "surface": "amorphous Si₂N₂O with 1.7 NH₂, 3.4 OH and 3.4 NH per nm²", "species": "O2 (oxygen), after a reaction on the surface. It is split into O (bonded to the surface's N) and O (bonded to the surface's Si). Within the adsorbate 1 O–O bond opened. Within the slab 1 Si–N bond opened.", "structure_from": "r²SCAN+rVV10 in our DFT code relaxed it, after a search with a learned potential. That search was for the whole adsorbate and met this product on the way, so other products may lie lower, and the barrier to it wasn't calculated. In that functional it lies at -0.35 eV from the clean slab and the free adsorbate.", "series": ["Core levels of the products of the adsorption of oxidants on amorphous Si₂N₂O with 1.7 NH₂, 3.4 OH and 3.4 NH per nm², changing the oxidant"], "slab": "The slab was cut from a glass that learned NEP potentials quenched from the melt, and that r²SCAN+rVV10 relaxed to zero stress. Its lower part is held, and the cut bonds there are capped with H. The learned PET-MAD-S 1.6 annealed both the glass and the slab's top, and r²SCAN+rVV10 then chose among several forms. Here its cell has 38 N, 20 O, 35 Si and 24 H in all, on 1.18 nm², which makes 0.85 of the added species per nm². This is one patch of 1.2 nm² of one glass, whose sites differ from each other and from other patches'. Its top has tetrahedra that share an edge, which may be unusually reactive. The clean face is metastable, as a rearranged form of a slab of 115 atoms lies about 2.6 eV lower in r²SCAN+rVV10.", "definition": "A binding energy is the energy that takes one electron out of that atom's core shell, with the other electrons relaxed and the nuclei held, as in the main line of an X-ray photoelectron spectrum (XPS). It counts from the clean face's vacuum level, with the substrate's own lines held where they are on the clean face, as spectra are aligned in practice. A measured spectrum counts from the sample's Fermi level, and so lies several eV lower, so it's the distances between the lines here, the substrate's included, that compare with one. A shift is this line less the other, so that a positive one is a higher binding energy. Its initial-state part is the change in the depth of the shell's Kohn–Sham level without a hole, and its final-state part is the rest, which is negative where the hole is better screened. Satellites, multiplets and vibrations are left out.", "method": "Plane-wave PAW DFT in VASP 6.6.1, in r²SCAN, HSE06 and PBEsol, all on that one structure, with a cutoff of 450 eV, real-space projectors, Gaussian smearing of 0.05 eV, the Γ point, and the Coulomb kernel cut off across the vacuum. The PAW files are N_GW, O, Si_GW and H. Each energy is the difference of two self-consistent total energies, with and without the hole (ΔSCF). The hole is spherical and has no spin, and the rest of the core is frozen. The runs have no spin. The electron leaves the slab. Our own classical correction turns the thin slab, with a hole in every cell, into a thick solid with one hole. It treats the hole as a charge in a layered dielectric (after Komsa and Pasquarello, Phys. Rev. Lett. 110, 095505, 2013), whose permittivity is the slab's own answer to a field in r²SCAN. With a hole the bands' fillings are held, with few or no empty bands, so VASP's warnings of too few bands and of their order are expected. The energy is minimised until a step gains under 3 meV, or for at most 16 steps (twice, if those still gain over 30), in PBEsol from the ground state's orbitals, and then in each other functional from the last one's. That aims at the state which grows out of the ground state, though where the hole pulls an empty level down, electrons can drift into it. Charges are Bader's, from critic2, and count the hole's own. They're only a rough guide to a shift, since a hole makes its atom's basin swell, and the border between two atoms of one element moves easily. So a species' gain of Bader electrons overstates what the hole draws from the slab, most of all where its atom is bonded to the surface. A bond here is a distance within about 0.4 Å of the sum of two covalent radii.", "scale": "The calculation gives only differences, so each functional is made to match one measured line of each element, which no shift depends on: O 1s at 539.9 eV in H2O gas (as given by Ozaki et al., 2016); N 1s at 405.52 eV in NH3 gas (as given by Jana and Herbert, 2023); Si 2p3/2 at 107.1 eV in SiH4 gas (our estimate from the 107.3 eV that Ozaki et al., 2016 give for Si 2p, which we take for the doublet's centre).", "known_errors": "Our lab check was on OH, water and small molecules on oxides, half of them on TiO₂. r²SCAN missed 14 measured shifts between two lines of one element in one sample by 0.30 eV on average, or 11% of their mean size (HSE06 by 0.31 eV and PBEsol by 0.29 eV), and by 1.1 at most, and had the right sign in 14 of the 14 of 0.2 eV or more. It missed 4 distances between lines of unlike elements by 0.34 eV on average, or 0.16% (HSE06 by 0.26 eV and PBEsol by 0.53 eV), and by 0.5 at most. That met our own marks. It had no case like this one, with such a species on this sort of substrate, so these values' errors may be larger. On the molecules by which we chose the PAW files, r²SCAN's shifts differed on average from those of all-electron PySCF, whose whole core relaxes, by 0.03 eV for O (2%; 8 molecules; 0.05 eV in the final-state part alone), 0.04 eV for N (1%; 8 molecules; 0.02 eV in the final-state part alone) and 0.18 eV for Si (7%; 6 molecules; 0.11 eV in the final-state part alone). In tests on a few insulators and semiconductors, a line moved by 0.03 eV on average and 0.16 at most with the holes twice as far apart, at the same coverage (21 holes, in PBEsol); by 0.03 eV on average and 0.10 at most with a thicker slab (9 holes, in PBEsol); by 0.01 eV on average and 0.08 at most with a finer k-mesh (15 holes, in PBEsol); by 0.03 eV on average and 0.13 at most with a cutoff of 600 eV and exact projectors (9 holes, in r²SCAN). Between our thin slabs of one compound, the distance of the substrate's own lines from each other varies by up to about 0.4 eV (0.7 in SrTiO₃). No shift of a surface species from a free molecule was checked against measurements, and such a one also has the error of the face's vacuum level. The lines are for this coverage, and include the field of the species in the other cells. In three PBEsol tests outside metals, a quarter of the coverage moved a line by 0.14 to 0.37 eV, or 14 to 27% of the species' change to the vacuum level. A line also depends on its structure: bonds 0.02 Å shorter moved one molecule's Hf 4f by 0.22 eV.", "substrate": {"about": "Its own lines are of a hole on one atom near the clean slab's middle, which is only 5 Å under its outermost atoms, moved by their initial-state shifts to the mean of that element's atoms there.", "binding_energy_eV": {"Si 2p3/2": {"r²SCAN": 106.66, "HSE06": 106.7, "PBEsol": 106.46}, "N 1s": {"r²SCAN": 402.2, "HSE06": 402.26, "PBEsol": 402.29}, "O 1s": {"r²SCAN": 536.35, "HSE06": 536.32, "PBEsol": 536.35}}, "standard_deviation_of_those_atoms'_levels_in_r²SCAN_eV": {"Si": 0.25, "N": 0.28, "O": 0.31}, "electronic_permittivity_in_the_slab's_middle_in_r²SCAN": 3.4, "change_of_the_vacuum_level_from_the_clean_face's_in_r²SCAN_eV": 0.33}, "lines": [{"line": "O 1s", "atom": "O1", "which_is": "O, bonded to N of the surface", "atoms_like_it_with_itself": 1, "bond_lengths_ang": {"surface N": [1.32]}, "height_over_the_clean_face's_outermost_heavy_atom_ang": -2.6, "rerun": "So r²SCAN and HSE06 were run again from r²SCAN's own ground state, which stops sooner, with less of that transfer, and those are the values here. Where a transfer is real, the first value may be the better one. PBEsol's correction for the images takes the new dipole too. At first r²SCAN gave 537.70 eV.", "doubt": "Its energy was slow to settle, probably as electrons drifted into a level that the hole pulls down. So every functional's value may include some or all of that transfer, and a measured line may be split, or lie higher. ", "binding_energy_eV": {"r²SCAN": 537.97, "HSE06": 538.31, "PBEsol": 537.87}, "shifts": [{"from": "the substrate's own line", "eV": {"r²SCAN": 1.61, "HSE06": 1.99, "PBEsol": 1.52}, "initial-state_part_in_r²SCAN_eV": 2.65, "final-state_part_in_r²SCAN_eV": -1.04}, {"from": "free H2O's O bonded to 2 H", "eV": {"r²SCAN": -1.93, "HSE06": -1.59, "PBEsol": -2.03}, "initial-state_part_in_r²SCAN_eV": 2.41, "final-state_part_in_r²SCAN_eV": -4.34}], "in_r²SCAN": {"bader_charge_without_and_with_the_hole_e": [-0.34, -0.27], "species'_gain_of_bader_electrons_with_the_hole": 0.83, "correction_for_the_hole's_images_already_included_eV": 2.46}}, {"line": "O 1s", "atom": "O2", "which_is": "O, bonded to Si of the surface", "atoms_like_it_with_itself": 1, "bond_lengths_ang": {"surface Si": [1.64]}, "height_over_the_clean_face's_outermost_heavy_atom_ang": -1.0, "rerun": "So r²SCAN and HSE06 were run again from r²SCAN's own ground state, which stops sooner, with less of that transfer, and those are the values here. Where a transfer is real, the first value may be the better one. PBEsol's correction for the images takes the new dipole too. At first r²SCAN gave 534.47 eV.", "doubt": "Its energy was slow to settle, probably as electrons drifted into a level that the hole pulls down. So every functional's value may include some or all of that transfer, and a measured line may be split, or lie higher. ", "binding_energy_eV": {"r²SCAN": 534.58, "HSE06": 534.65, "PBEsol": 534.61}, "shifts": [{"from": "the substrate's own line", "eV": {"r²SCAN": -1.77, "HSE06": -1.66, "PBEsol": -1.74}, "initial-state_part_in_r²SCAN_eV": -0.24, "final-state_part_in_r²SCAN_eV": -1.53}, {"from": "free H2O's O bonded to 2 H", "eV": {"r²SCAN": -5.32, "HSE06": -5.25, "PBEsol": -5.29}, "initial-state_part_in_r²SCAN_eV": -0.48, "final-state_part_in_r²SCAN_eV": -4.84}], "in_r²SCAN": {"bader_charge_without_and_with_the_hole_e": [-1.01, -0.71], "species'_gain_of_bader_electrons_with_the_hole": 0.63, "correction_for_the_hole's_images_already_included_eV": 2.45}}, {"line": "N 1s", "atom": "N3", "which_is": "surface N bonded to 2 Si, and to O of the species", "atoms_like_it_with_itself": 1, "bond_lengths_ang": {"Si": [1.8, 1.81], "species O": [1.32]}, "height_over_the_clean_face's_outermost_heavy_atom_ang": -3.4, "doubt": "Its energy was slow to settle, probably as electrons drifted into a level that the hole pulls down. So every functional's value may include some or all of that transfer, and a measured line may be split, or lie higher. ", "binding_energy_eV": {"r²SCAN": 404.26, "HSE06": 404.35, "PBEsol": 404.32}, "shifts": [{"from": "the substrate's own line", "eV": {"r²SCAN": 2.06, "HSE06": 2.09, "PBEsol": 2.03}, "initial-state_part_in_r²SCAN_eV": 2.44, "final-state_part_in_r²SCAN_eV": -0.38}], "in_r²SCAN": {"bader_charge_without_and_with_the_hole_e": [-1.08, -0.95], "correction_for_the_hole's_images_already_included_eV": 2.44}}, {"line": "Si 2p3/2", "atom": "Si4", "which_is": "surface Si bonded to O and 2 N, and to O of the species", "atoms_like_it_with_itself": 1, "bond_lengths_ang": {"O": [1.63], "N": [1.69, 1.76], "species O": [1.64]}, "height_over_the_clean_face's_outermost_heavy_atom_ang": -1.5, "binding_energy_eV": {"r²SCAN": 106.38, "HSE06": 106.46, "PBEsol": 106.17}, "shifts": [{"from": "the substrate's own line", "eV": {"r²SCAN": -0.28, "HSE06": -0.25, "PBEsol": -0.29}, "initial-state_part_in_r²SCAN_eV": -0.46, "final-state_part_in_r²SCAN_eV": 0.18}], "in_r²SCAN": {"bader_charge_without_and_with_the_hole_e": [3.16, 3.27], "correction_for_the_hole's_images_already_included_eV": 2.53}}], "agreement_of_the_functionals": {"shifts_whose_sign_they_agree_on": 6, "shifts_whose_sign_they_disagree_on": 0, "their_mean_span": "0.20 eV, or 9% of the shifts' mean size"}, "clean_face's_top_atoms'_binding_energies_in_r²SCAN_eV": ["O bonded to H and Si, 1.0 Å deep: 537.09", "O bonded to H and Si, 0.4 Å deep: 537.96", "N bonded to H and 2 Si, 1.9 Å deep: 402.54", "N bonded to H and 2 Si, 1.5 Å deep: 403.23", "Si bonded to O and 3 N, 3.4 Å deep: 106.54", "Si bonded to O and 3 N, 2.1 Å deep: 107.15", "N bonded to 2 H and Si, 0.0 Å deep: 403.89", "Si bonded to 4 N, 2.6 Å deep: 106.60", "Si bonded to 4 N, 3.4 Å deep: 106.84", "Si bonded to 3 O and N, 1.8 Å deep: 107.29", "N bonded to 3 Si, 2.8 Å deep: 402.23", "O bonded to 2 Si, 2.8 Å deep: 536.64"], "structure": {"about": "In Å, with z along the outward normal. The atoms with lines are numbered, and the rest of the species and the slab's nearest atoms follow.", "cell_ang": [[10.922, 0.0, 0.0], [0.068, 10.791, 0.0], [0.0, 0.0, 22.0]], "atoms": ["O1 0.00 0.00 0.00", "O2 -0.23 0.68 1.59", "N3 0.56 0.87 -0.82", "Si4 -1.78 1.02 1.17", "O -2.50 -0.35 0.67", "N -2.68 1.60 2.48", "N -1.77 2.24 -0.11", "Si 2.36 0.81 -0.79", "Si -0.64 2.11 -1.33", "H -3.50 1.13 2.82", "H -2.43 2.42 3.01", "N 2.73 2.49 -0.75", "H 2.49 -0.31 1.29", "N 0.19 3.62 -1.41", "N 2.83 -0.26 -2.15", "O 1.70 2.32 -3.11", "N 3.05 0.24 0.66", "N -1.09 2.00 -3.00", "Si 1.79 3.37 -1.86", "Si -2.18 3.91 0.29", "O 2.23 -2.11 -0.24", "Si -2.80 -1.90 1.05", "Si 0.38 1.80 -3.88", "N 0.75 0.16 -3.99", "H -2.35 -1.45 3.36", "O -1.35 4.33 1.64", "H -4.33 3.24 1.01", "H -0.40 4.18 1.62"]}, "run_times": ["the ground state of a slab in VASP, in PBEsol and then r²SCAN and then HSE06, with its answer to a field (117 atoms): 727 s on 16 vCPUs (AMD EPYC).", "a core hole of a slab in VASP, in PBEsol and then r²SCAN and then HSE06, 4 runs (117 atoms): 629 to 984 s each on 16 vCPUs (AMD EPYC, Intel Xeon).", "a core hole of a slab in VASP, in r²SCAN and then HSE06, 2 runs (117 atoms): 477 to 802 s each on 16 vCPUs (AMD EPYC, Intel Xeon)."]}